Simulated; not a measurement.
{"material": "A free film of cubic (Fm-3m) HfO2 with (100) faces, 2 layers of cations thick, at its crystal's own lattice, bare", "series": ["A free film of HfO2 with faces that come from the fluorite cube's {100}, 2 layers of cations thick, at its crystal's own lattice, bare. What changes is the phase and its face.", "A free film of cubic (Fm-3m) HfO2 with (100) faces, at its crystal's own lattice, bare. What changes is the thickness.", "A free film of a compound in the phase cubic (Fm-3m) with (100) faces, 2 layers of cations thick, at its crystal's own lattice, bare. What changes is the compound."], "method": "Plane-wave PAW DFT in VASP 6.6.1, with static nuclei and a 600 eV cutoff, on a neutral periodic film of Hf4O8 with 14 Å of vacuum and a dipole correction. It was cut from the crystal's r²SCAN+rVV10 structure (indexed on a cell of 5.040, 5.040 and 5.040 Å at 90.0°, 90.0° and 90.0°), with a face of 5.040 × 5.040 Å at 90.0°. Energies are on a 2×2 k-mesh that is shifted off Γ. Levels are on a 2×2 one with Γ, which can miss a band's edge, and so are HSE06's energies, as differences from r²SCAN+rVV10's. One-shot HSE06 is HSE06's energy and levels on r²SCAN+rVV10's orbitals, without self-consistency. There is no vibrational energy, substrate or electrode. The learned potential PET-MAD, with an electrostatic term of ours, relaxed 217 arrangements of a face on 1 cut between the layers of cations, with the inside held, and then 64 whole films. It also relaxed 4 starts made from the forms that like films take at another thickness or strain, in a smaller cell or in a like compound. With steps from PET-MAD, r²SCAN+rVV10 relaxed 5 structures, and this is the lowest that keeps the phase. The others ended -3.40, -4.07, -5.66 and -5.70 eV from it. One that only DFT keeps may have little or no barrier against leaving its phase. No larger cell was searched, and no other phase unless this film or a like one fell into it. It was held to the symmetry that it was cut with. The other functionals' values are single points on that structure and on its crystal's. By our own marks, a film keeps its phase if at most a twentieth of its middle layers' bonds break, as few are new, and as vectors they lie within 0.11 Å of the crystal's on average. A bond that moves by over 1.2 Å counts as broken.", "known_errors": ["r²SCAN+rVV10's bare surface energies, as means over Wulff shapes, against 17 measured on oxides, nearly all by calorimetry on powders: 28% off on average (our mark is 25%), and 7 are too large in size; the changes between them are 79% off (mark 50%), and 37 of 49 go the right way. This missed our marks. The measurements disagree too: monoclinic ZrO2 has 3.45 J/m² by its heat of solution (Radha et al., 2009), and 1.93 by that of adsorbing water (Drazin and Castro, 2015).", "r²SCAN+rVV10's shifts of the outer atoms, against 18 from diffraction on TiO2, Al2O3, MgO and ZnO: 64% off on average (our mark is 40%), and 12 are too large in size; 16 of 18 have the right sign. This missed our marks.", "The crystals' ionisation energies in HSE06, one-shot or self-consistent, against 9 from photoemission on oxides and GaN: 7% off on average (our mark is 10%), and 3 are too large in size; the changes between them are 71% off (mark 50%), and 24 of 27 go the right way. This missed our marks.", "A search with twice the effort, from another seed, found a lower form, by over 0.02 J/m², in 0 of 40 bare films that keep their phase. The largest gain was 0.00 J/m², or 0% of their mean surface energy.", "The records give the forms so found, but a film with no such start may have missed as much.", "In PBEsol, Quantum ESPRESSO's energies for each area differ from VASP's by 1.1% on average, in 82 of our bare films.", "On average over the 348 of our bare HfO2 films that had both, one-shot HSE06 differs from self-consistent HSE06 by 0.3% in the energy for each area, +0.05 eV (+0.6%) in the ionisation energy and +0.13 eV (+2.5%) in the gap.", "Another code, our DFT code, with its own PAW files, puts the polar, antipolar and tetragonal crystals' r²SCAN+rVV10 energies over the monoclinic's within 2.1 meV per cation of VASP's, and within 3.5%."], "thickness_at_the_crystal's_density_nm": 0.5, "r²SCAN+rVV10_phase": "Of the 16 bonds that its middle has as cut, it has broken 0, and it has made 0 new. As vectors they lie 0.00 Å from the crystal's. The coordination there is 5.9. So it keeps its phase, but only while its symmetry is held. Without its symmetry, the lowest film that was found lies 5.70 eV a cell (1426 meV per cation) lower in r²SCAN+rVV10, at the same lattice. Of the 16 bonds that that one's middle has as cut, it has broken 4, and it has made 0 new. As vectors they lie 0.60 Å from the crystal's. The coordination there is 4.6. So it has left its phase, as it was cut.", "energies": {"about": "The film's energy over that of its crystal, for the area of its two faces, so it's their mean.", "surface_energy_J_per_m2": {"r²SCAN+rVV10": 3.324, "r²SCAN": 3.063, "PBEsol": 2.934, "LDA": 3.271, "one-shot HSE06": 2.95, "HSE06": 2.945, "spread_as_percent_of_the_main_value": 12}, "the_compound's_usual_phase": "monoclinic (P2₁/c)", "the_film's_energy_over_that_phase's_crystal_meV_per_cation": {"r²SCAN+rVV10": 2838.0, "r²SCAN": 2661.0, "PBEsol": 2529.1, "LDA": 2758.4, "one-shot HSE06": 2576.3, "HSE06": 2571.6}, "its_own_crystal's_part_of_that_meV_per_cation": {"r²SCAN+rVV10": 203.1, "r²SCAN": 233.2, "PBEsol": 203.4, "LDA": 166.0, "one-shot HSE06": 238.1, "HSE06": 237.2}}, "r²SCAN+rVV10_stress": {"about": "The film's stress beyond its crystal's, as the mean of its two faces. It's positive where a face would shrink, and x is along the cell's first axis.", "surface_stress_N_per_m": {"xx": 5.37, "yy": 5.37, "xy": 0.02}}, "levels_eV": {"the_top's_vacuum_over_the_bottom's": {"r²SCAN+rVV10": 0.0, "r²SCAN": 0.0, "PBEsol": 0.0, "LDA": 0.0, "HSE06": 0.0}, "about_the_edges": "Against the vacuum beside each face. The film's own edges are its last filled and first empty levels, wherever in the film they lie. The crystal's edges are those of the bulk, placed by the mean potential at the middle layers' cations, so they leave out surface states and confinement.", "the_film's_own_edges": {"r²SCAN+rVV10": {"top": {"ionisation_energy": 7.33, "electron_affinity": 6.19}, "bottom": {"ionisation_energy": 7.33, "electron_affinity": 6.19}, "gap": 1.14}, "one-shot HSE06": {"top": {"ionisation_energy": 8.1, "electron_affinity": 5.8}, "bottom": {"ionisation_energy": 8.1, "electron_affinity": 5.8}, "gap": 2.31}, "HSE06": {"top": {"ionisation_energy": 8.09, "electron_affinity": 5.92}, "bottom": {"ionisation_energy": 8.09, "electron_affinity": 5.92}, "gap": 2.17}}, "the_crystal's_edges": {"r²SCAN+rVV10": {"top": {"ionisation_energy": 8.66, "electron_affinity": 4.39}, "bottom": {"ionisation_energy": 8.66, "electron_affinity": 4.39}, "gap": 4.27}, "one-shot HSE06": {"top": {"ionisation_energy": 9.36, "electron_affinity": 3.93}, "bottom": {"ionisation_energy": 9.36, "electron_affinity": 3.93}, "gap": 5.43}, "HSE06": {"top": {"ionisation_energy": 9.43, "electron_affinity": 4.1}, "bottom": {"ionisation_energy": 9.43, "electron_affinity": 4.1}, "gap": 5.33}}}, "r²SCAN+rVV10_structure": {"about": "Coordinations are Hoppe's effective ones, with their weighted bond lengths. An anion's charge is Bader's, with its hydrogens'. A face's anions are those down to 1.2 Å under its outer layer of cations.", "space_group_within_0.05_A": "P-4m2", "its_cut_leaves_two_like_faces": true, "the_crystal": {"coordination": 8.0, "bond_A": 2.182, "bader_charge_e": 2.7, "anions": ["8 O on 4 cations at 2.18 Å, -1.35 e"]}, "layers_of_cations_from_the_top": {"coordination": [5.9, 5.9], "bond_A": [2.145, 2.145], "bader_charge_e": [2.6, 2.6]}, "spacings_between_them_A": [2.525], "their_changes_from_the_crystal's_percent": [0.2], "each_face's_anions_and_any_foreign_ones_inside": {"top": ["2 O on 2 cations at 2.09 Å, -1.26 e"], "bottom": ["2 O on 2 cations at 2.09 Å, -1.26 e"]}, "cell_A": [[5.04, 0.0, 0.0], [0.0, 5.04, 0.0], [0.0, 0.0, 18.7]], "fractional_positions": {"O": "0.7500 0.2500 0.6256; 0.2500 0.7500 0.6256; 0.2500 0.2500 0.5000; 0.7500 0.7500 0.5000; 0.2500 0.7500 0.5000; 0.7500 0.2500 0.5000; 0.7500 0.2500 0.3744; 0.2500 0.7500 0.3744", "Hf": "0.0000 0.5000 0.5675; 0.5000 0.0000 0.5675; 0.0000 0.0000 0.4325; 0.5000 0.5000 0.4325"}}, "run_times": ["a crystal's r²SCAN+rVV10 relaxation in VASP, with steps from PET-MAD, 6 runs (12 atoms): 264 to 519 s each on 8 vCPUs (AMD EPYC).", "a search of the faces with the learned potential PET-MAD, 2 runs (12 atoms): 65 to 84 s each on 16 vCPUs (AMD EPYC).", "a film's r²SCAN+rVV10 relaxation in VASP, with steps from PET-MAD, 6 runs (12 atoms): 173 to 1,761 s each on 8 vCPUs (AMD EPYC, Intel Xeon).", "relaxations with the learned potential PET-MAD (12 atoms): 33 s on 8 vCPUs (AMD EPYC).", "a film's single points in VASP, in r²SCAN+rVV10, r²SCAN, PBEsol and the LDA, with Bader's charges by critic2 (12 atoms): 179 s on 8 vCPUs (Intel Xeon).", "a film's one-shot HSE06 single point in VASP, after one in r²SCAN+rVV10 (12 atoms): 98 s on 16 vCPUs (AMD EPYC).", "a film's HSE06 single point in VASP, after one in r²SCAN+rVV10 (12 atoms): 242 s on 16 vCPUs (AMD EPYC).", "a crystal's single points in VASP, in r²SCAN+rVV10, r²SCAN, PBEsol and the LDA, with Bader's charges by critic2, 2 runs (12 atoms): 157 to 262 s each on 8 vCPUs (AMD EPYC).", "a crystal's one-shot HSE06 single point in VASP, after one in r²SCAN+rVV10, 3 runs (12 atoms): 78 to 137 s each on 8 vCPUs (AMD EPYC, Intel Xeon).", "a crystal's HSE06 single point in VASP, after one in r²SCAN+rVV10 (12 atoms): 852 s on 16 vCPUs (AMD EPYC).", "a crystal's HSE06 single point in VASP, after one in r²SCAN+rVV10, 2 runs (12 atoms): 523 to 583 s each on 32 vCPUs (AMD EPYC, Intel Xeon).", "a crystal's r²SCAN+rVV10 relaxation in VASP, with steps from PET-MAD, 3 runs (12 to 24 atoms): 415 to 482 s each on 16 vCPUs (AMD EPYC).", "a crystal's single points in VASP, in r²SCAN+rVV10, r²SCAN, PBEsol and the LDA, with Bader's charges by critic2 (12 atoms): 176 s on 16 vCPUs (AMD EPYC)."]}